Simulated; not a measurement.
{"formula": "Sr(NO3)2", "space_group": "Pa-3", "property": "the electronic and static permittivities, Born charges and optical vibrations at Γ", "method": {"name": "the dielectric response, starting from the crystal as relaxed in PBE", "program": "our DFT code", "run_in": "PBE", "as_run": ["Our DFT code calculated the response to a field and the vibrations at Γ by perturbation theory in PBE, for the relaxed crystal."], "by_quantity": ["birefringence: PBE, of the electrons alone, at long wavelengths; in size", "refractive index: PBE, of the electrons alone, at long wavelengths"], "in_general": "Perturbation theory gives the electronic permittivity and, except in most magnets, the Born charges. Where it can't take the ground state's functional, another stands in. Harmonic vibrations give the ions' part. Against measurements, r²SCAN's electronic permittivity was typically 5% off (HSE06's 2%), at worst 31% high or 66% low, and the top frequency 3%. Across 120 crystals, r²SCAN's static permittivity was typically 4% off below 20, and 21% above. Our DFT code gives the electrons' response and force constants. A repeat uses VASP. Our own scripts take slopes where runs give only forces or Berry phases, impose symmetry and sum rules, find the modes, and apply Gonze and Lee's formulas."}, "notes": ["Our DFT code calculated the response to a field and the vibrations at Γ by perturbation theory in PBE, for the relaxed crystal."], "values": {"electronic_permittivity": 2.49, "static_permittivity": 7.1, "refractive_index": 1.579, "birefringence": 0, "lowest_optical_vibration_at_Γ_in_cm⁻¹": 49, "highest_vibration_at_Γ_without_the_longitudinal_shift_in_cm⁻¹": 1403, "highest_vibration_at_Γ_with_the_longitudinal_shift_in_cm⁻¹": 1421}, "structure": {"cell": {"a": 7.924}, "sites": [["Sr", "4a", 0, 0, 0], ["N", "8c", 0.3418, 0.3418, 0.3418], ["O", "24d", 0.0285, 0.7301, 0.7837]], "relaxed_in": "PBE", "starting_structure": "a measured one from the Crystallography Open Database"}, "notes_on_the_results": {"notes": ["Electronic permittivity ε∞, with the ions held: 2.49. Well below the gap and above the vibrations, the mean gives a refractive index of 1.579.", "Born charges in e, as means over directions: Sr +2.51 (principal values +2.13, +2.71 and +2.71), N +1.86 (principal values +0.18, +2.70 and +2.70), O −1.04 (principal values −1.83, −0.96 and −0.33).", "Static permittivity, with the ions free and the cell held: 7.07. Of the 4.58 that the ions add to the mean, 1.31 comes from the vibration at 137 cm⁻¹ (kinetic energy 54% O, 32% Sr and 14% N), 0.95 from that at 112 cm⁻¹ (53% Sr and 41% O) and 0.86 from that at 92 cm⁻¹ (55% Sr and 44% O). The lowest vibration that adds 0.1 or more is at 49 cm⁻¹ (53% O and 38% Sr), and adds 0.41. The polar vibrations' mean frequency, weighted by what each adds and taken over inverse squares, is 97 cm⁻¹.", "Optical vibrations at Γ, without the longitudinal shift, run from 49 to 1403 cm⁻¹, and number 105. The lowest one's kinetic energy is 53% O and 38% Sr, and the highest one's 71% N and 29% O. With the field that a long polar wave brings, the highest frequency in any direction is 1421 cm⁻¹."]}, "run_times": {"this_calculation": ["Our DFT code, PBE DFPT Γ-point phonons, permittivity and Born charges with their ground state (36 atoms, 3×3×3 k-mesh): 93 s on 16 vCPUs (AMD EPYC)."]}}